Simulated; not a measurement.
{"formula": "Ca2MgBi2", "space_group": "Cmc2_1", "property": "lattice thermal conductivity", "of": {"temperature_K": 300}, "method": {"name": "the phonons' Boltzmann equation with three-phonon, four-phonon and isotope scattering, and wave-like tunnelling between branches, on forces from r²SCAN+rVV10", "program": "The DFT code, phono3py 4.13 and FourPhonon 1.3, with our own scripts for the force constants", "known_error": "In our test of r²SCAN near 300 K on 44 crystals that are bonded in three dimensions, it lay typically 13% above single crystals' measured values and 50% above polycrystals', and one in ten was off by a factor of 2."}, "notes": ["Ca and Mg are ordered here on sites with like surroundings, over which a real sample may mix them at random. The conductivity is the ordered model's. Scattering by disorder is left out, so the disordered alloy's may be several times lower, above all where it mixes unlike masses.", "The conductivity is a mean over directions, for the perfect lattice as it is at 0 K, whether or not that survives to this temperature.", "The force constants were fitted to the forces in 142 randomly displaced supercells, with Born charges found by perturbation theory with r²SCAN.", "The strongest bonds set the cubic forces' share, which says little of a loosely held atom.", "The carriers' medians are weighted by the heat that each mode carries, and that of the free path needn't be the product of the other two. These medians follow whichever modes still carry the heat, so more scattering can raise them.", "Branches are counted from the lowest at each wavevector.", "The phonons' mesh has 810 wavevectors, and a listed mode's share of the heat is that of all its equivalent wavevectors together. The modes nearest Γ also stand for the longer waves that the mesh misses, so their shares, and those of the lowest frequencies, depend on the mesh. The four-phonon rates are sampled at random, so the lifetime and share of a mode that is scattered mostly that way can be far off.", "Tunnelling between branches is in the conductivity, and is left out of the shares of the heat and of the medians.", "An element's sites are numbered in the order in which the structure lists them.", "Wavevectors q are in the reciprocal axes of the conventional cell. After ≡ comes the shortest equivalent one.", "The vibrations are calculated without spin–orbit coupling, which can shift them with such heavy atoms.", "The remaining notes are on the crystal's structure and ground state.", "The ground state's two gaps alone don't show whether spin–orbit coupling has inverted the bands.", "Without spin–orbit coupling, the gap in r²SCAN+rVV10 of a compound of Pb, Bi or Po can be far wider than the real one, as it is in PbTe and Bi₂Te₃.", "With spin–orbit coupling a gap in r²SCAN+rVV10 is usually too narrow, unless the bands are inverted, so it needn't be nearer the real one than the gap without."], "values": {"conductivity_W_per_m_K": 1.2, "conductivity_by_axis_W_per_m_K": {"a": 1.6, "b": 1.1, "c": 0.87}, "isotopically_pure_conductivity_W_per_m_K": 1.2, "conductivity_in_100_nm_grains_W_per_m_K": 0.84, "conductivity_by_axis_within_one_100_nm_grain_W_per_m_K": {"a": 1.1, "b": 0.72, "c": 0.7}, "frequency_below_which_heat_is_carried_in_100_nm_grains_cm-1": {"50%": 38, "90%": 93}, "percent_of_heat_by_the_lowest_three_branches_in_100_nm_grains": 59, "lattice_thermal_diffusivity_mm2_per_s": 0.93, "isochoric_heat_capacity_MJ_per_m3_K": 1.28, "heat_carriers": {"median_free_path_nm": 26, "median_speed_km_per_s": 1.6, "median_lifetime_ps": 14, "percent_of_heat_capacity_that_carries_half_the_heat": 0.63}, "frequency_below_which_heat_is_carried_cm-1": {"50%": 28, "90%": 77}, "percent_of_heat_by_frequency_cm-1": {"0 to 20": 32, "20 to 40": 33, "40 to 60": 16, "60 to 80": 9, "80 to 100": 2, "100 to 120": 0, "120 to 140": 0, "140 to 160": 1, "160 to 180": 2, "over 180": 4}, "percent_of_heat_by_branch": {"1": 21, "2": 22, "3": 28, "4": 6, "5": 2, "6": 4, "7 to 30": 17}, "modes_that_carry_the_most_heat": [{"branch": 3, "at": "q = (1/15, 0, 0)", "equivalent_wavevectors": 2, "frequency_cm-1": 18, "speed_km_per_s": 3.8, "lifetime_ps": 110, "percent_of_heat": 7.5}, {"branch": 3, "at": "q = (0, 1/3, 0)", "equivalent_wavevectors": 2, "frequency_cm-1": 21, "speed_km_per_s": 3.2, "lifetime_ps": 58, "percent_of_heat": 4.1}, {"branch": 2, "at": "q = (1/15, 1/3, 1/9)", "equivalent_wavevectors": 8, "frequency_cm-1": 18, "speed_km_per_s": 1.8, "lifetime_ps": 48, "percent_of_heat": 2.9}, {"branch": 3, "at": "q = (0, 1/3, 1/9)", "equivalent_wavevectors": 4, "frequency_cm-1": 24, "speed_km_per_s": 2.8, "lifetime_ps": 33, "percent_of_heat": 2.7}, {"branch": 2, "at": "q = (1/15, 1/3, 0)", "equivalent_wavevectors": 4, "frequency_cm-1": 16, "speed_km_per_s": 1.9, "lifetime_ps": 71, "percent_of_heat": 2.6}, {"branch": 2, "at": "q = (0, 0, 1/9)", "equivalent_wavevectors": 2, "frequency_cm-1": 11, "speed_km_per_s": 2.3, "lifetime_ps": 81, "percent_of_heat": 2.1}, {"branch": 1, "at": "q = (1/15, 0, 0)", "equivalent_wavevectors": 2, "frequency_cm-1": 11, "speed_km_per_s": 2.2, "lifetime_ps": 86, "percent_of_heat": 2.0}, {"branch": 3, "at": "q = (1/15, 1/3, 0)", "equivalent_wavevectors": 4, "frequency_cm-1": 29, "speed_km_per_s": 3.6, "lifetime_ps": 15, "percent_of_heat": 2.0}], "heat_capacity_weighted_anharmonic_linewidth_percent_of_frequency": 3.5, "that_linewidth_without_four_phonon_scattering_percent": 2.3, "cubic_forces_at_classical_thermal_displacements_percent_of_harmonic": 19, "four_phonon_percent_of_heat_carrying_phonons_scattering": 18, "tunnelling_percent_of_conductivity": 9}, "structure": {"cell": {"a": 4.726, "b": 17.624, "c": 7.444}, "sites": [["Ca", "4a", 0, 0.023, 0], ["Ca", "4a", 0, 0.1982, 0.3198], ["Mg", "4a", 0, 0.401, 0.1697], ["Bi", "4a", 0, 0.178, 0.7752], ["Bi", "4a", 0, 0.433, 0.7798]], "relaxed_in": "r²SCAN+rVV10", "starting_structure": "a calculated one from the Open Quantum Materials Database"}, "ground_state": {"method": "r²SCAN+rVV10", "program": "dft", "energy_above_hull_meV_per_atom": 0, "magnetic_order": "none"}, "notes_on_the_results": {"notes": ["The conductivity would be 32% higher without four-phonon scattering, and 1% lower in the relaxation-time approximation.", "Our own correction for the longest sound waves, which phono3py's mesh samples poorly, gives 14% of the conductivity.", "The grains' walls are taken to scatter every phonon. The conductivity in grains includes 0.10 W/(m K) of tunnelling, which was calculated again with the walls' scattering added to the modes' widths. The values by axis within one grain include tunnelling.", "Tunnelling isn't calculated again for the mean values without four-phonon scattering and with one isotope of each element, but is held at 0.10 W/(m K).", "By the fitted force constants, the lowest optical mode at Γ is 47 cm⁻¹, moving the atoms mostly along c, with 95% of its kinetic energy on Bi (91% on Bi1); and the lowest mode of the waves that double the cell, at q = (1, 0, 1/2) ≡ (0, 1, 1/2), is 19 cm⁻¹, moving the atoms mostly along c, with 76% of its kinetic energy on Bi (59% on Bi1 and 17% on Bi2) and 22% on Ca (17% on Ca2). Under 40 cm⁻¹ the fit can be off by tens of cm⁻¹, and can hide a weak instability. A mode can be low because its atoms are heavy, so these shares needn't show which atom is held most loosely.", "A separate calculation of its harmonic spectrum, by frozen waves, found no imaginary mode at its own wavevectors."]}, "run_times": {"this_property": ["Drawing of randomly displaced supercells: 1 s on 4 vCPUs (Intel Xeon).", "r²SCAN+rVV10 single point, 146 runs: from 8 s (40 atoms, 4 k-points) to 25 s (50 atoms, 8 k-points) on 16 vCPUs (AMD EPYC), summing to 35 min.", "r²SCAN DFPT permittivity and Born charges with their ground state (10 atoms, 120 k-points, 1,215-point k-mesh for the density and further k-points of its own for the field's response): 4.1 min on 16 vCPUs (AMD EPYC).", "phono3py and FourPhonon, phonon Boltzmann transport with three-phonon scattering and randomly sampled four-phonon processes, after a fit of force constants to given forces (10 atoms, 810 three-phonon q-points): 3.2 min on 16 vCPUs (AMD EPYC).", "Together these used 11 vCPU-hours."]}}